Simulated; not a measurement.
{"formula": "CH14CoN11O7", "space_group": "I4_1md", "property": "band gap", "method": {"name": "HSE06, without phonons or spin–orbit coupling, but for the values that name the coupling", "program": "dft", "known_error": ""}, "notes": ["If this gap lies between the filled and the empty d levels of Co, HSE06 may overstate it, since in pyrite it sets such levels over 1 eV farther apart than GW does (Zhang and Jiang, 2021, Front. Chem. 9, 747972).", "HSE06's band edges were sought on its k-mesh, at points where the ground state's bands lie at or near their edges, and where its own levels pointed to a narrower gap. So a place that symmetry doesn't fix is usually taken from those bands, and is only rough.", "Coordinates of k are in the reciprocal axes of the conventional cell."], "structure": {"cell": {"a": 7.778, "c": 18.923}, "sites": [["Co", "4a", 0, 0, -0.0004], ["C", "4a", 0, 0, 0.4471], ["O", "4a", 0, 0, 0.7049], ["O", "8b", 0, 0.3601, 0.8029], ["O", "8b", 0, 0.362, 0.116], ["O", "8b", 0, 0.3624, 0.3841], ["N", "4a", 0, 0, 0.1014], ["N", "4a", 0, 0, 0.5228], ["N", "4a", 0, 0, 0.8982], ["N", "8b", 0, 0.357, 0.6585], ["N", "8b", 0, 0.4143, 0.5928], ["N", "16c", 0.1732, 0.3196, 0.249], ["H", "8b", 0, 0.1004, 0.6742], ["H", "16c", 0.1332, 0.2954, 0.0019], ["H", "16c", 0.157, 0.2375, 0.2905], ["H", "16c", 0.1634, 0.2481, 0.2039]], "relaxed_in": "r²SCAN+rVV10", "starting_structure": "a measured one from the Crystallography Open Database"}, "values": {"band_gap_eV": 3.6, "gap_type": "direct", "valence_top_at": "near k = (0.33, 0, 0)", "conduction_bottom_at": "near k = (0.33, 0, 0)", "least_direct_gap_eV": 3.6, "band_gap_with_spin_orbit_eV": 3.6}, "ground_state": {"method": "r²SCAN+rVV10", "program": "dft", "energy_above_hull_meV_per_atom": 305, "band_gap_eV": 2.24, "magnetic_order": "none"}, "notes_on_the_results": {"notes": ["The valence bands are as high at Γ, to within 0.01 eV.", "The conduction bands are as low at the zone-boundary point k = (0.5, 0, 0.5), to within 0.01 eV.", "Spin–orbit coupling doesn't change the gap in r²SCAN on this structure, and so is taken not to change HSE06's."]}, "run_times": {"this_property": ["HSE06 single point with band energies (68 atoms, 16 k-points, bands at 3 k-points): 67 s on 16 vCPUs (Intel Xeon).", "r²SCAN single point (68 atoms, 16 k-points): 29 s on 4 vCPUs (Intel Xeon).", "r²SCAN single point (68 atoms, 75 k-points): 33 s on 16 vCPUs (Intel Xeon).", "r²SCAN single point with band energies, 2 runs (68 atoms, 16 k-points): 42 s (bands at 40 k-points) and 46 s (bands at 21 k-points) on 16 vCPUs (Intel Xeon).", "r²SCAN+SOC single point with band energies (68 atoms, 16 k-points, with a search for the band edges over many further k-points): 2.8 min on 16 vCPUs (Intel Xeon).", "Together these used 97 vCPU-minutes.", "Of these, the runs added for a study of the band edges with spin–orbit coupling (methods run: r²SCAN, r²SCAN+SOC) used 79 vCPU-minutes.", "A calculation may also rest on runs that weren't added for it."]}}